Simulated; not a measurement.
{"formula": "SrCu3Ru4O12", "space_group": "Im-3", "property": "surface energy and work function", "of": {"face": "(1 1 0)", "terminations": ["half a plane of O, with 2 O at 0.72 Å and O at 0.92 Å beneath it as cut", "half a plane of O, with Cu2Ru2O2 at 0.99 Å beneath it as cut"]}, "method": {"name": "r²SCAN on a slab", "program": "dft", "known_error": "In our r²SCAN tests on four faces of Fe and Ni, work functions were 0.25 to 1.0 eV too low, and Fe's mean surface energy matched measurement; other magnets' are untested."}, "notes": ["Those differ slightly, which adds to the error of any difference between the runs, and can by itself fail a check.", "The surface stress is rough: in our test on one face of a metal, it went from 0.8 to 1.9 N/m with the mesh and the thickness.", "The moments are sizes, for each element's outermost atoms, however deep those lie. Each is within a sphere whose radius is about 0.4 of its atom's shortest bond, so a change in that bond at the face changes the value by that alone.", "The cut leaves half of one plane on each side, and a face that ends in a whole plane can have very different values.", "The cut breaks 10.2 Ru–O (2.00 Å), 5.1 Cu–O (1.92 Å) and 5.1 Sr–O (2.66 Å) bonds per nm², for the two new faces together.", "The slab's two sides differ, so its energy and stress are their means, and any pair of numbers is in the order of the terminations.", "The slab is bare and stoichiometric. A learned potential (PET-OMat) chose its cut and starting positions, from which r²SCAN relaxed it, with its middle held. A reconstruction may have been missed, and no other thickness was tried.", "The remaining notes are on the crystal's structure and ground state.", "Without a U, r²SCAN can turn an insulating oxide or halide with moments into a metal.", "r²SCAN can give a metal moments that are too large, or that the real one lacks, and can choose the wrong order."], "caution": "Some of these results are doubtful; see the notes after them.", "structure": {"cell": {"a": 7.443}, "sites": [["Sr", "2a", 0, 0, 0], ["Cu", "6b", 0, 0.5, 0.5], ["Ru", "8c", 0.25, 0.25, 0.25], ["O", "24g", 0, 0.1751, 0.3113]], "relaxed_in": "r²SCAN", "starting_structure": "a calculated one from the Materials Project", "slab": {"atoms": 40, "thickness_A": 10.5, "surface_cell": {"a": 6.45, "b": 6.45, "gamma": 109.5}}}, "values": {"mean_surface_energy_J_per_m2": 1.6, "work_function_eV": [6.05, 4.9], "mean_tensile_surface_stress_averaged_over_directions_N_per_m": 1.2, "outer_atoms_move_out_from_slab_middle_A": [{"O": -0.17}, {"O": -0.04}], "moment_within_spheres_of_topmost_atoms_μB": [{"Ru": 1.01, "Cu": 0.34}, {"Ru": 0.88, "Cu": 0.22}], "their_moment_within_spheres_in_the_crystal_μB": [{"Ru": 0.94, "Cu": 0.41}, {"Ru": 0.94, "Cu": 0.41}]}, "ground_state": {"method": "r²SCAN", "program": "dft", "energy_above_hull_meV_per_atom": 0, "magnetic_order": "ferrimagnetic"}, "notes_on_the_results": {"notes": ["The slab was started in the crystal's magnetic order, and no other was tried, but the spins of some Cu atoms near a face turned over.", "Another cut of this face gives 1.48 J/m², as the mean of its two sides.", "The remaining notes are on the crystal's structure and ground state.", "The ground state leaves out spin–orbit coupling, which is strong on Ru, and can change or remove the moments, and with them the order and any gap."]}, "run_times": {"this_property": ["The learned potential PET-OMat, first guess at the structure, which DFT may not use (20 atoms): 11 s on 4 vCPUs (AMD EPYC).", "The learned potential PET-OMat, screening and relaxations of candidate slabs, 4 runs: from 75 s (at most 96 atoms, 1 face) to 3.4 min (at most 137 atoms, 5 faces) on 16 vCPUs, summing to 7.8 min.", "r²SCAN relaxation in a fixed cell (60 atoms, 25 k-points, spin-polarised, cell with vacuum, 7 steps): 8.4 min on 16 vCPUs (AMD EPYC).", "r²SCAN single point (60 atoms, 64 k-points, spin-polarised, cell with vacuum): 45 s on one H100 GPU.", "r²SCAN single point (20 atoms, 1,152 k-points, spin-polarised): 2.2 min on 16 vCPUs (AMD EPYC).", "r²SCAN single point, 2 runs (20 atoms, spin-polarised): 8 s (1,053 k-points) and 12 s (1,188 k-points) on one H100 GPU.", "r²SCAN relaxation in a fixed cell, 3 runs (spin-polarised, cell with vacuum): from 2.0 min (40 atoms, 36 k-points, 5 steps) to 13 min (80 atoms, 24 k-points, 9 steps) on 16 vCPUs (AMD EPYC), summing to 19 min.", "r²SCAN single point, 3 runs (spin-polarised, cell with vacuum): from 2.9 min (40 atoms, 81 k-points) to 10 min (80 atoms, 54 k-points) on 16 vCPUs (AMD EPYC), summing to 19 min.", "Together these used 15 vCPU-hours and 64 s of an H100.", "These runs were for 4 cuts of its faces together."]}}